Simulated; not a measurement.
{"formula": "ZrTi2Ir3", "space_group": "P4/mmm", "property": "orbital make-up of the electronic states", "method": {"name": "r²SCAN, with Löwdin's projections of the states", "program": "our DFT code", "known_error": "In our tests on 61 crystals, our DFT code and VASP agreed within 0.05 eV on a centre and 1 point on a share nine times in ten, but another choice of orbitals often changes a share by 10 to 60% of itself, and typically moves a centre by 0.1 eV, or by 0.3 for an early metal's d and 0.7 for a metal's p."}, "notes": ["Our DFT code projects the states on free atoms' orbitals, made orthogonal by Löwdin's method, and our own script averages over energy, so counts and shares are approximate.", "A shell's centre is the mean energy of the middle 80% of its filled states, over all its element's atoms, and its marks are the means around their 10% and 90% points. Its count includes its share of the bonds, so a formally empty shell has one too.", "Energies are from the Fermi level, and states are counted down to −12 eV, or −17 for Zr 4d and Ti 3d. A shell may have gaps between its marks, so its centre is a mean and needn't be a level. Weight in a distant band can pull a mark far out, and the centre too.", "Densities of states are of both spins, and are converged to about 5%, except beside narrow peaks and in dips. Those at the Fermi level are averaged over about 0.1 eV, so beside a steep edge they take in its tail.", "The rest of the states lies in shells that aren't named, such as most elements' outer s, or in no orbital, as between the atoms. Most metals' empty p shells aren't projected on, so their neighbours' counts and shares take in part of that weight.", "These states are calculated without spin–orbit coupling, which would split Ir 5d."], "values": {"filled_shells": {"Zr 4d": {"electrons_per_atom": 3.1, "centre_eV": -2.56, "lower_mark_eV": -5.3, "upper_mark_eV": -0.4}, "Ti 3d": {"electrons_per_atom": 2.8, "centre_eV": -3.42, "lower_mark_eV": -5.7, "upper_mark_eV": -0.7}, "Ir 5d": {"electrons_per_atom": 7.9, "centre_eV": -3.8, "lower_mark_eV": -5.5, "upper_mark_eV": -2.0}}, "states_at_the_fermi_level_per_eV_per_atom": 0.54, "mean_states_per_eV_per_atom_in_ranges_from_the_fermi_level": {"−1.5 to 0 eV": 0.44, "−0.3 to 0 eV": 0.4, "0 to 0.3 eV": 0.99, "0 to 1.5 eV": 1.3}, "shares_at_the_fermi_level_percent": {"Ti 3d": 51, "Zr 4d": 22, "Ir 5d": 20, "the rest": 7}, "states_at_the_fermi_level_per_eV_per_atom_of_its_element": {"Zr 4d": 0.71, "Ti 3d": 0.82, "Ir 5d": 0.22}}, "structure": {"cell": {"a": 3.002, "c": 10.477}, "sites": [["Zr", "1a", 0, 0, 0], ["Ti", "2g", 0, 0, 0.3404], ["Ir", "1d", 0.5, 0.5, 0.5], ["Ir", "2h", 0.5, 0.5, 0.1958]], "relaxed_in": "r²SCAN", "starting_structure": "a calculated one from the Alexandria database"}, "ground_state": {"method": "r²SCAN", "program": "our DFT code", "energy_above_hull_meV_per_atom": 35, "magnetic_order": "none"}, "notes_on_the_results": {"notes": ["Within 1.5 eV of the Fermi level the density of states, per eV and atom and averaged over about 0.1 eV, is highest (1.65) at the upper end of that range. Within 1.5 eV of the Fermi level it is lowest (0.35) at the lower end of that range."]}, "run_times": {"this_property": ["Our DFT code, r²SCAN single point with density of states (6 atoms, 576 k-points, 3,388-point k-mesh for the density of states): 41 s on 4 vCPUs (AMD EPYC)."]}}